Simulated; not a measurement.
{"formula": "ScCuGa", "space_group": "P6_3/mmc", "property": "Bader charges", "method": {"name": "r²SCAN, with Bader's analysis of the density", "program": "our DFT code", "known_error": "In our tests on over 100 crystals, our DFT code's and VASP's mean charges of an element differed by 0.01 e in the median, and by about 0.3 e at most, in perchlorates, where our DFT code's match a calculation with all the electrons."}, "notes": ["A Bader charge is not an oxidation state: in a salt it's usually smaller, and in an alloy it also counts how the atoms share the space.", "Our own script averages the atoms' charges, and gives any maximum of the density on a bond between two like atoms of a non-metal or metalloid to those atoms.", "Electrons between the atoms, as in an electride, count as an atom's unless the density has a maximum there."], "values": {"mean_charges_e": {"Sc": 1.56, "Cu": -0.84, "Ga": -0.72}, "mean_basin_volumes_Å3": {"Sc": 11.3, "Cu": 17.9, "Ga": 19.9}}, "structure": {"cell": {"a": 4.219, "c": 6.369}, "sites": [["Sc", "2a", 0, 0, 0], ["Cu", "2c", "1/3", "2/3", 0.25], ["Ga", "2d", "1/3", "2/3", 0.75]], "relaxed_in": "r²SCAN", "starting_structure": "a calculated one from the Alexandria database"}, "ground_state": {"method": "r²SCAN", "program": "our DFT code", "energy_above_hull_meV_per_atom": 20, "magnetic_order": "none"}, "notes_on_the_results": {"notes": ["The remaining notes are on the crystal's structure and ground state.", "The crystal lies 20 meV per atom above another structure of this formula, one from Alexandria in space group Imm2."]}, "run_times": {"this_property": ["Our DFT code, r²SCAN single point with Bader charges (6 atoms, 1,152 k-points): 9 s on 4 vCPUs (AMD EPYC)."]}}